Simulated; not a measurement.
{"material": "amorphous Hf₅₇Ta₄₃ oxide", "nominal_atomic_percent": {"Hf": 17.73, "O": 68.9, "Ta": 13.37}, "how_its_cells_were_made": "The learned potential PET-MAD-S 1.6 cooled 6 melts of about 102 atoms (starting temperature 4300 to 4500 K) at 94 to 99 K/ps, with its pressure corrected to DFT's, to 45% of their starting temperature, and then to 300 K in a few ps. VASP, in r²SCAN+rVV10 without spin, then relaxed each glass's atoms and volume at 0 K. Springs kept the hot anions from pairing. So fast a quench leaves more disorder than a real glass has, and the composition may really crystallise or unmix.", "cell": "Number 3 of 6. One cell's values scatter about the glass's.", "atoms_in_the_cell": {"Hf": 18, "O": 71, "Ta": 14}, "structure": {"method": "A learned potential's quench, last relaxed in r²SCAN+rVV10 by our DFT code.", "cubic_cell_side_angstrom": 11.015, "positions_angstrom": {"Hf": [[0.67, 8.9, 5.08], [8.1, 8.47, 0.02], [9.67, 3.21, 3.8], [5.67, 8.72, 2.2], [0.68, 0.36, 2.74], [6.76, 5.07, 2.95], [4.57, 1.71, 9.89], [3.15, 8.2, 7.6], [5.6, 9.44, 9.25], [7.38, 2.58, 1.12], [7.5, 4.6, 6.27], [6.66, 8.61, 6.09], [9.75, 6.38, 5.26], [0.12, 9.2, 8.96], [5.82, 6.1, 0.01], [8.39, 0.86, 9.84], [9.64, 0.19, 6.35], [0.21, 3.13, 6.63]], "O": [[10.06, 10.03, 2.11], [6.52, 1.97, 10.36], [5.0, 10.37, 3.23], [2.2, 1.19, 3.76], [5.36, 0.32, 8.44], [1.78, 0.03, 1.07], [6.08, 6.76, 2.1], [8.37, 9.75, 5.69], [7.92, 0.76, 7.61], [7.39, 10.14, 10.04], [10.53, 10.63, 4.54], [7.01, 2.71, 6.03], [3.87, 3.21, 0.04], [5.29, 5.38, 9.24], [7.54, 9.45, 1.79], [2.68, 4.9, 9.04], [7.93, 5.58, 4.44], [4.96, 2.78, 8.02], [3.7, 8.84, 1.43], [1.67, 10.48, 9.34], [5.26, 7.42, 5.12], [1.03, 5.0, 6.87], [8.6, 1.12, 0.73], [4.99, 8.95, 7.32], [6.07, 10.87, 5.78], [0.97, 8.68, 0.06], [3.78, 6.06, 0.42], [7.81, 3.25, 3.12], [5.94, 8.28, 0.06], [7.76, 0.43, 3.75], [10.79, 9.61, 7.0], [10.65, 2.01, 2.69], [9.49, 7.62, 1.23], [3.53, 6.38, 7.02], [2.92, 6.19, 4.02], [5.21, 4.62, 3.97], [0.37, 3.46, 8.64], [5.65, 5.19, 6.63], [4.67, 1.79, 5.03], [0.88, 5.0, 10.68], [2.62, 1.8, 9.19], [3.5, 4.1, 6.0], [7.85, 5.03, 8.13], [3.67, 8.71, 9.55], [10.22, 10.93, 9.65], [9.48, 8.26, 9.52], [1.38, 7.49, 8.59], [9.73, 8.14, 4.11], [0.69, 6.86, 4.93], [7.99, 6.97, 6.39], [0.94, 6.71, 2.12], [4.36, 10.9, 10.75], [8.98, 2.78, 9.46], [7.09, 8.22, 8.27], [1.22, 9.23, 3.17], [2.12, 4.34, 2.08], [9.13, 3.91, 0.97], [10.86, 1.29, 7.65], [10.36, 5.13, 3.57], [2.32, 9.1, 6.1], [9.92, 1.99, 5.41], [9.97, 5.53, 9.42], [1.23, 3.67, 4.59], [7.67, 6.6, 10.3], [1.96, 1.91, 6.46], [0.33, 2.27, 10.88], [6.46, 4.48, 0.98], [5.82, 1.81, 2.23], [6.99, 8.68, 3.97], [9.59, 4.35, 5.93], [10.22, 6.74, 7.34]], "Ta": [[2.83, 9.78, 0.12], [8.51, 6.77, 8.39], [10.15, 3.81, 10.47], [0.85, 1.33, 9.33], [4.25, 4.59, 7.92], [2.68, 4.62, 0.27], [4.32, 5.83, 5.18], [0.75, 5.62, 8.57], [2.81, 2.47, 5.0], [0.11, 8.35, 1.7], [6.19, 1.27, 6.96], [1.28, 5.42, 3.45], [8.6, 9.7, 3.56], [5.86, 0.83, 3.79]]}}, "density": {"method": "The volume that VASP's r²SCAN+rVV10 gave after the learned potential's quench.", "known_error": "It was 4% from the measured density (root mean square) in 45 oxide glasses and dense films.", "g_per_cm3": 8.55}, "thermal_conductivity": {"method": "Calculated by the harmonic theory of Allen and Feldman, in r²SCAN+rVV10 without spin, by our plane-wave PAW DFT code. That relaxed the cell's atoms again at its volume, to 0.003 eV/Å, and found its force constants by perturbation theory, at 500 eV and Γ. They were interpolated to 4×4×4 wavevectors, with the long-ranged forces of the Born charges. A mode's diffusivity sums its couplings to the others by the heat flux, and we gave that sum's delta function a Gaussian's standard deviation of 1.1 meV, which is four spacings of the lower half of the modes. The modes have Bose–Einstein statistics, and the structure is frozen at every temperature. Anharmonicity, the long free paths of sound waves, any electrons' heat and a film's interfaces are left out.", "known_error": "It usually reads low, and it failed its check on films. For about 55 bulk oxide glasses at room temperature, it gave a median 0.8 of the measured value, and 0.65 to 1.1 for eight in ten. About a quarter of those were measured as diffusivities, which we multiplied by our own heat capacities. For 19 oxide and nitride films the median was 0.8 too, but that range was 0.5 to 1.6, and it predicted the changes between one laboratory's films no better than assuming none. In–Zn and In–Ga–Zn oxides read 0.45 to 0.75, and no oxide of Hf or Zr could be checked. Other temperatures are nearly unchecked, and the cold values can be much lower still, as Si₃N₄'s was at 100 K.", "at_300_k_w_per_m_k": 0.73, "along_x_y_and_z_at_300_k_w_per_m_k": [0.776, 0.742, 0.673], "by_temperature_w_per_m_k": {"100 K": 0.359, "150 K": 0.49, "200 K": 0.593, "250 K": 0.672, "300 K": 0.73, "400 K": 0.808, "500 K": 0.853, "600 K": 0.881}}, "dielectric_response": {"method": "Perturbation theory in r²SCAN+rVV10 by our DFT code, on a shifted 2×2×2 mesh, with the ions' part from the harmonic modes at Γ. One soft mode can dominate that part in a cell.", "known_error": "These weren't themselves checked against measurements. In 356 oxide cells both constants were a median 2% above those of a method in VASP, whose static constant erred by about 25% against measured oxides. That one was 1.6 to 1.8 times too high for five of nine films with much La or Zr, and only 0.4 to 0.6 of the four highest measured constants, those of Nb₂O₅, SrTa₂O₆, LaLuO₃ and a bismuth borate.", "electronic_dielectric_constant": 4.33, "static_dielectric_constant": 18.5, "mean_born_charges_e": {"Hf": 5.17, "O": -2.47, "Ta": 5.87}}, "run_times": ["r²SCAN+rVV10 relaxation, perturbation theory with a field and Allen–Feldman sums in our DFT code (103 atoms): 766 s on 16 vCPUs (AMD EPYC)."]}